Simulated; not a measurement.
{"formula": "PtPb4", "space_group": "P4/nbm", "property": "Bader charges", "method": {"name": "r²SCAN, with Bader's analysis of the density", "program": "our DFT code", "known_error": "In our tests on over 100 crystals, our DFT code's and VASP's mean charges of an element differed by 0.01 e in the median, and by about 0.3 e at most, in perchlorates, where our DFT code's match a calculation with all the electrons."}, "notes": ["A Bader charge is not an oxidation state: in a salt it's usually smaller, and in an alloy it also counts how the atoms share the space.", "Our own script averages the atoms' charges, and gives any maximum of the density on a bond between two like atoms of a non-metal or metalloid to those atoms.", "Electrons between the atoms, as in an electride, count as an atom's unless the density has a maximum there.", "The values leave out spin–orbit coupling."], "structure": {"origin_choice": 2, "cell": {"a": 6.74, "c": 6.069}, "sites": [["Pt", "2a", 0.25, 0.25, 0], ["Pb", "8m", 0.0753, 0.9247, 0.2517]], "relaxed_in": "r²SCAN", "starting_structure": "a measured one from the Crystallography Open Database"}, "values": {"mean_charges_e": {"Pt": -0.99, "Pb": 0.25}, "mean_basin_volumes_Å3": {"Pt": 24.7, "Pb": 28.3}}, "ground_state": {"method": "r²SCAN", "program": "our DFT code", "energy_above_hull_meV_per_atom": 0, "magnetic_order": "none"}, "run_times": {"this_property": ["Our DFT code, r²SCAN single point with Bader charges (10 atoms, 320 k-points): 26 s on 4 vCPUs (AMD EPYC)."]}}